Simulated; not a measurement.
{"formula": "Ba2CuF6", "space_group": "Cmce", "property": "phonon spectrum", "method": {"name": "harmonic phonons by finite displacements in r²SCAN", "program": "The DFT code for the forces and phonopy 4.13 for the interpolation, with our own scripts for the force constants and sums", "known_error": "In our tests of r²SCAN on magnetic insulators, mostly with a U, the highest optical frequency at Γ, without any longitudinal shift, was typically 1% from the measured one and at worst 35% (17 crystals), and the entropy, which lacks the spins' part, up to 22% too low (4)."}, "notes": ["The force constants are from frozen waves at 6 distinct wavevectors, on a superlattice that is at least 11 Å across.", "The LO–TO splitting is from Born charges and ε∞ found by perturbation theory with PBEsol+U, on the crystal as relaxed in PBEsol+U, with a U of 7 eV on Cu, so the longitudinal modes and the highest frequency are less sure than the rest.", "The optical frequencies at Γ are without the shift of the longitudinal modes.", "The sums over the modes are given whether or not the crystal survives to each temperature, and leave out anharmonicity, thermal expansion and the spins' part.", "An instability between the calculated wavevectors could be missed, as could a weak one to a uniform strain.", "The Debye temperature is that of a Debye spectrum with the same mean frequency, and can lie far from the usual one, which rests on the sound waves.", "The dispersion's lines are in the reciprocal axes of the conventional cell, and run from Γ up to the wave that doubles the primitive cell. A point with * is interpolated, which is least sure for the lowest branches, and can make a real mode imaginary. At ζ = 0 the longitudinal modes have their shift for that direction.", "Wavevectors q are in the reciprocal axes of the conventional cell.", "The remaining notes are on the crystal's structure and ground state.", "r²SCAN can choose the wrong magnetic order, or give one to a crystal that really has none."], "caution": "The crystal's structure or ground state is in some doubt; see the notes after the results.", "structure": {"cell": {"a": 15.785, "b": 5.831, "c": 5.925}, "sites": [["Ba", "8d", 0.35, 0, 0], ["Cu", "4a", 0, 0, 0], ["F", "8d", 0.1188, 0, 0], ["F", "8e", 0.25, 0.248, 0.25], ["F", "8f", 0, 0.2843, 0.1687]], "relaxed_in": "r²SCAN", "starting_structure": "a measured one from the Crystallography Open Database"}, "values": {"has_imaginary_modes": false, "highest_frequency_cm-1": 552, "optical_frequencies_at_gamma_cm-1": [31, 69, 69, 78, 84, 85, 89, 92, 93, 102, 106, 109, 118, 122, 129, 129, 132, 138, 144, 147, 155, 159, 191, 200, 202, 206, 212, 222, 225, 227, 230, 234, 236, 250, 251, 254, 256, 262, 278, 286, 296, 308, 318, 318, 352, 425, 427, 460, 473, 514, 524], "highest_longitudinal_frequency_at_gamma_cm-1": 552, "frequencies_at_zone_boundary_cm-1": {"q = (1, 0, 0)": [26, 41, 59, 61, 62, 72, 74, 76, 78, 79, 87, 91, 94, 104, 113, 117, 120, 129, 130, 132, 135, 148, 153, 157, 170, 196, 200, 202, 208, 216, 218, 222, 223, 233, 235, 240, 251, 252, 256, 261, 279, 284, 286, 296, 303, 313, 360, 373, 425, 427, 460, 472, 514, 552], "q = (0, 0, 1/2)": [49, 49, 63, 63, 82, 82, 84, 84, 96, 96, 100, 100, 108, 108, 108, 108, 117, 117, 135, 135, 140, 140, 145, 145, 174, 174, 206, 206, 223, 223, 230, 230, 242, 242, 244, 244, 249, 249, 258, 258, 267, 267, 307, 307, 322, 322, 334, 334, 423, 423, 474, 474, 516, 516], "q = (1, 0, 1/2)": [50, 50, 55, 55, 70, 70, 92, 92, 96, 96, 101, 101, 109, 109, 110, 110, 116, 116, 129, 129, 145, 145, 158, 158, 174, 174, 206, 206, 206, 206, 229, 229, 242, 242, 248, 248, 252, 252, 258, 258, 268, 268, 301, 301, 319, 319, 339, 339, 418, 418, 475, 475, 523, 523], "q = (1/2, 1/2, 0)": [55, 55, 63, 63, 65, 65, 85, 85, 93, 93, 102, 102, 107, 107, 112, 112, 114, 114, 131, 131, 137, 137, 146, 146, 172, 172, 209, 209, 217, 217, 228, 228, 241, 241, 245, 245, 250, 250, 257, 257, 266, 266, 303, 303, 324, 324, 338, 338, 426, 426, 479, 479, 519, 519], "q = (1/2, 1/2, 1/2)": [59, 59, 63, 63, 69, 69, 70, 70, 90, 90, 91, 91, 108, 108, 125, 125, 127, 127, 142, 142, 145, 145, 152, 152, 164, 164, 214, 214, 228, 228, 230, 230, 242, 242, 249, 249, 254, 254, 257, 257, 260, 260, 310, 310, 314, 314, 338, 338, 432, 432, 464, 464, 516, 516]}, "dispersion_cm-1": {"(ζ, 0, 0)": {"ζ = 0": [0, 0, 0, 31, 69, 69, 78, 84, 85, 89, 92, 93, 102, 106, 118, 122, 129, 129, 132, 138, 144, 144, 147, 155, 159, 191, 200, 202, 206, 212, 222, 225, 227, 230, 234, 236, 250, 254, 256, 262, 278, 285, 286, 296, 308, 318, 352, 370, 425, 427, 460, 473, 514, 552], "ζ = 1/2*": [18, 25, 42, 49, 64, 67, 73, 81, 81, 84, 93, 98, 98, 103, 118, 120, 129, 129, 130, 132, 135, 147, 150, 159, 165, 194, 200, 202, 207, 214, 222, 222, 224, 233, 234, 239, 250, 254, 256, 262, 279, 284, 286, 296, 303, 318, 356, 372, 425, 427, 460, 472, 514, 552], "ζ = 1": [26, 41, 59, 61, 62, 72, 74, 76, 78, 79, 87, 91, 94, 104, 113, 117, 120, 129, 130, 132, 135, 148, 153, 157, 170, 196, 200, 202, 208, 216, 218, 222, 223, 233, 235, 240, 251, 252, 256, 261, 279, 284, 286, 296, 303, 313, 360, 373, 425, 427, 460, 472, 514, 552]}, "(0, ζ, 0)": {"ζ = 0": [0, 0, 0, 31, 69, 69, 78, 84, 89, 92, 93, 102, 106, 106, 109, 118, 123, 129, 129, 132, 138, 144, 147, 155, 165, 191, 200, 202, 206, 222, 225, 227, 230, 234, 236, 248, 251, 254, 256, 262, 278, 286, 296, 305, 308, 318, 318, 352, 425, 460, 469, 473, 514, 524], "ζ = 1/2*": [52, 57, 57, 64, 66, 69, 82, 90, 92, 100, 100, 104, 105, 105, 106, 107, 116, 120, 132, 132, 133, 135, 145, 152, 169, 174, 207, 210, 217, 218, 228, 229, 240, 242, 245, 246, 249, 249, 256, 259, 265, 266, 300, 305, 323, 324, 335, 340, 422, 430, 479, 479, 516, 523], "ζ = 1": [26, 41, 59, 61, 62, 72, 74, 76, 78, 79, 87, 91, 94, 104, 113, 117, 120, 129, 130, 132, 135, 148, 153, 157, 170, 196, 200, 202, 208, 216, 218, 222, 223, 233, 235, 240, 251, 252, 256, 261, 279, 284, 286, 296, 303, 313, 360, 373, 425, 427, 460, 472, 514, 552]}, "(0, 0, ζ)": {"ζ = 0": [0, 0, 0, 31, 69, 78, 80, 84, 85, 92, 93, 102, 102, 106, 109, 119, 122, 129, 129, 132, 138, 144, 147, 155, 159, 200, 202, 206, 212, 215, 225, 227, 230, 234, 236, 250, 251, 254, 256, 262, 278, 286, 296, 308, 316, 318, 318, 352, 427, 447, 460, 473, 514, 524], "ζ = 1/4*": [27, 35, 45, 51, 78, 79, 82, 86, 89, 93, 94, 98, 103, 104, 110, 119, 123, 128, 129, 135, 135, 142, 148, 153, 154, 197, 202, 210, 217, 218, 227, 229, 231, 232, 240, 249, 253, 254, 257, 261, 270, 280, 307, 309, 313, 320, 320, 349, 424, 434, 468, 474, 514, 521], "ζ = 1/2": [49, 49, 63, 63, 82, 82, 84, 84, 96, 96, 100, 100, 108, 108, 108, 108, 117, 117, 135, 135, 140, 140, 145, 145, 174, 174, 206, 206, 223, 223, 230, 230, 242, 242, 244, 244, 249, 249, 258, 258, 267, 267, 307, 307, 322, 322, 334, 334, 423, 423, 474, 474, 516, 516]}}, "density_of_states": {"bin_width_cm-1": 40, "percent_of_modes": [1, 12, 17, 15, 3, 15, 14, 7, 5, 0, 4, 4, 2, 1]}, "mean_frequency_cm-1": 210, "mean_frequency_by_element_cm-1": {"Ba": 102, "Cu": 220, "F": 245}, "debye_temperature_of_the_mean_frequency_K": 404, "widest_gap_cm-1": 45, "branch_groups": [{"branches": 48, "range_cm-1": [0, 373], "kinetic_energy_percent": {"F": 65, "Ba": 25}}, {"branches": 4, "range_cm-1": [418, 479], "kinetic_energy_percent": {"F": 85, "Cu": 15}}, {"branches": 2, "range_cm-1": [514, 552], "kinetic_energy_percent": {"F": 66, "Cu": 33}}], "zero_point_energy_meV_per_atom": 39.1, "vibrational_free_energy_meV_per_atom": {"50 K": 39, "100 K": 35, "200 K": 18, "298 K": -9, "600 K": -133, "1000 K": -356}, "vibrational_entropy_J_per_K_mol_atoms": {"50 K": 3.4, "100 K": 10.2, "200 K": 22.1, "298 K": 30.6, "600 K": 47.0, "1000 K": 59.6}, "isochoric_heat_capacity_J_per_K_mol_atoms": {"50 K": 6.4, "100 K": 13.6, "200 K": 20.1, "298 K": 22.4, "600 K": 24.3, "1000 K": 24.7}, "isochoric_specific_heat_at_298_K_J_per_g_K": 0.447, "mean_on_site_force_constant_N_per_m": {"Ba": 104, "Cu": 264, "F": 82}, "rms_displacement_along_one_axis_at_298_K_Å": {"Ba": 0.1, "Cu": 0.094, "F": 0.133}, "rms_displacement_along_one_axis_at_0_K_Å": {"Ba": 0.039, "Cu": 0.043, "F": 0.07}, "rms_displacement_by_axis_at_298_K_Å": {"Ba": {"a": 0.1, "b": 0.097, "c": 0.104}, "Cu": {"a": 0.091, "b": 0.093, "c": 0.099}, "F": {"a": 0.128, "b": 0.128, "c": 0.144}}}, "ground_state": {"method": "r²SCAN", "program": "dft", "energy_above_hull_meV_per_atom": 0, "magnetic_order": "ferromagnetic", "kind_of_order_is_decided_in_this_method": false}, "notes_on_the_results": {"notes": ["The zone's boundary is listed only where a wave doubles the cell. The softest mode there has 77% of its kinetic energy on Ba and 23% on F, and moves the atoms mostly along c.", "The forces are those of its calculated ferromagnetic order at 0 K.", "The remaining notes are on the crystal's structure and ground state.", "The crystal's relaxation moved far from the starting structure.", "The magnetic order is undecided, since the lowest states are too close to rank with confidence.", "Without a U, the gap in r²SCAN of a compound with moments on an open d shell can be several times too narrow."]}, "run_times": {"this_property": ["r²SCAN single point, 76 runs (spin-polarised): from 16 s (18 atoms, 96 k-points) to 1.8 min (36 atoms, 48 k-points) on 16 vCPUs (AMD EPYC), summing to 67 min.", "PBEsol+U single point, 5 runs (18 atoms, spin-polarised): from 6 s (24 k-points, light settings) to 18 s (160 k-points) on 4 vCPUs (AMD EPYC), summing to 49 s.", "PBEsol+U search for the lowest filling of the orbitals, 2 runs (18 atoms, 15 k-points, spin-polarised, light settings): 5 to 35 s each on 4 vCPUs (AMD EPYC).", "PBEsol+U relaxation (18 atoms, 36 k-points, spin-polarised, 6 steps): 9 s on 16 vCPUs (AMD EPYC).", "PBEsol+U single point with band energies, 2 runs (18 atoms, 160 k-points, spin-polarised): 12 s (bands at 4 k-points) and 15 s (bands at 63 k-points) on 16 vCPUs (AMD EPYC).", "PBEsol+U DFPT permittivity and Born charges with their ground state (18 atoms, 36 k-points, spin-polarised): 1.9 min on 16 vCPUs (AMD EPYC).", "phonopy, phonon spectrum and thermal properties from given force constants (18 atoms): 11 s on 4 vCPUs (Intel Xeon).", "phonopy, phonon density of states from given force constants (18 atoms): 5 s on 4 vCPUs (Intel Xeon).", "phonopy, phonon dispersion from given force constants (18 atoms): 2 s on 4 vCPUs (Intel Xeon).", "Together these used 19 vCPU-hours."]}}